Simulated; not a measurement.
{"formula": "SrCaMg2Sn2", "space_group": "P-3m1", "property": "orbital make-up of the electronic states", "method": {"name": "r²SCAN, with Löwdin's projections of the states", "program": "our DFT code", "known_error": "In our tests on 61 crystals, our DFT code and VASP agreed within 0.05 eV on a centre and 1 point on a share nine times in ten, but another choice of orbitals often changes a share by 10 to 60% of itself, and typically moves a centre by 0.1 eV, or by 0.3 for an early metal's d and 0.7 for a metal's p."}, "notes": ["Our DFT code projects the states on free atoms' orbitals, made orthogonal by Löwdin's method, and our own script averages over energy, so counts and shares are approximate.", "A shell's centre is the mean energy of the middle 80% of its filled states, over all its element's atoms, and its marks are the means around their 10% and 90% points. Its count includes its share of the bonds, so a formally empty shell has one too.", "Energies are from the Fermi level, and states are counted down to −17 eV. A shell may have gaps between its marks, so its centre is a mean and needn't be a level. Weight in a distant band can pull a mark far out, and the centre too.", "Densities of states are of both spins, and are converged to about 5%, except beside narrow peaks and in dips. Those at the Fermi level are averaged over about 0.1 eV, so beside a steep edge they take in its tail.", "The rest of the states lies in shells that aren't named, such as most elements' outer s, or in no orbital, as between the atoms. Most metals' empty p shells aren't projected on, so their neighbours' counts and shares take in part of that weight.", "The empty d shells of Sr and Ca are projected on for the shares, and not for the counts.", "The d shells of Sr and Ca are wide enough to take in part of the neighbours' states, so their weight at the Fermi level can be too high.", "These states are calculated without spin–orbit coupling, which would split Sn 5p."], "structure": {"cell": {"a": 4.942, "c": 8.063}, "sites": [["Sr", "1a", 0, 0, 0], ["Ca", "1b", 0, 0, 0.5], ["Mg", "2d", "1/3", "2/3", 0.3095], ["Sn", "2d", "1/3", "2/3", 0.7322]], "relaxed_in": "r²SCAN", "starting_structure": "a calculated one from the Alexandria database"}, "values": {"filled_shells": {"Sn 5s": {"electrons_per_atom": 1.7, "centre_eV": -7.56, "lower_mark_eV": -8.2, "upper_mark_eV": -5.1}, "Sn 5p": {"electrons_per_atom": 4.5, "centre_eV": -2.07, "lower_mark_eV": -3.8, "upper_mark_eV": -0.8}}, "states_at_the_fermi_level_per_eV_per_atom": 0.13, "mean_states_per_eV_per_atom_in_ranges_from_the_fermi_level": {"−1.5 to 0 eV": 0.38, "−0.3 to 0 eV": 0.11, "0 to 0.3 eV": 0.14, "0 to 1.5 eV": 0.39}, "shares_at_the_fermi_level_percent": {"Sn 5p": 30, "Sr 4d": 28, "Ca 3d": 16, "Sn 5s": 2, "the rest": 23}, "states_at_the_fermi_level_per_eV_per_atom_of_its_element": {"Sr 4d": 0.22, "Ca 3d": 0.12, "Sn 5s": 0.007, "Sn 5p": 0.11}}, "ground_state": {"method": "r²SCAN", "program": "our DFT code", "energy_above_hull_meV_per_atom": 51, "magnetic_order": "none"}, "notes_on_the_results": {"notes": ["Within 1.5 eV of the Fermi level the density of states, per eV and atom and averaged over about 0.1 eV, is highest (0.81) at the lower end of that range. Within 1.5 eV of the Fermi level it is lowest (0.11) at −0.20 eV."]}, "run_times": {"this_property": ["Our DFT code, r²SCAN single point with density of states, 2 runs (6 atoms, 320 k-points, 1,800-point k-mesh for the density of states): 10 to 16 s each on 16 vCPUs.", "Of these, the runs added for the analysis of the shells (methods run: r²SCAN) used 2.7 vCPU-minutes.", "Of these, the runs added for the analysis of the Fermi level (methods run: r²SCAN) used 4.3 vCPU-minutes.", "A calculation may also rest on runs that weren't added for it."]}}